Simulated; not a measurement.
{"formula": "InTaO4", "space_group": "P2/c", "property": "point defect", "of": {"defect": "Mg on In's site"}, "method": {"name": "r²SCAN supercell at one k-point, searched from several starting structures in PBEsol, relaxed in VASP, given its energies by single points in our DFT code, corrected for its size, and set against HSE06's band edges", "program": "VASP 6.6.1 for the supercells' structures, with our DFT code for their energies, our DFT code for the band edges and the permittivity, and pydefect 0.10.1 for the correction", "known_error": "Twenty-four acceptors' levels were 0.26 eV from measured ones on average, and mostly too deep, and localised holes were up to 0.8 eV too deep; formation energies were 0.5 eV off for Schottky and Frenkel pairs, nearly all in halides, and a like calculation of neutral oxygen vacancies was 0.8 eV off. All those tests but the oxygen vacancies' had VASP's energies for the supercells, and not our DFT code's. The cells weren't relaxed again in our DFT code, which would usually change the energies only slightly. A capture's relaxation and emission peak are more sensitive to that."}, "notes": ["Charges from +1 to −1 were calculated, in a supercell of 96 atoms whose images lie 11.3 Å apart. There, at one mean-value k-point, away from Γ, VASP relaxed seven defect structures with PBEsol, and then, with r²SCAN, the best at each charge that the defect held. A relaxation stops, often at its first step in the second functional, once it is predicted to gain under 4 meV more in the first or 8 meV in the second, and that gain is counted. One that runs out of steps may have up to 50 meV left. The size correction (after Kumagai and Oba) uses a static permittivity of 15 to 21 by axis.", "This Mg has no valence electron left to give once the defect's charge is −1, so at +1 the further holes are on the host's atoms, some of which may have formed a new bond. Only the nearest neighbours are listed, so longer bonds may be left out. In such a compound of Ta, HSE06's gap may be too wide as well as too narrow, and the levels' depths err with it. The edges' error also passes into the formation energies of charged states, and of those with a shallow or localised carrier.", "The remaining notes are on the crystal's structure and ground state.", "In a wide-gap oxide of Ti, V, Nb, Ta, Mo or W, the gap in r²SCAN is typically 0 to 15% below the measured edge of absorption, by our tests."], "structure": {"cell": {"a": 4.842, "b": 5.799, "c": 5.168, "beta": 91.31}, "sites": [["In", "2e", 0, 0.1771, 0.25], ["Ta", "2f", 0.5, 0.6732, 0.25], ["O", "4g", 0.2404, 0.1202, 0.5993], ["O", "4g", 0.2856, 0.397, 0.0633]], "relaxed_in": "r²SCAN", "starting_structure": "a measured one from the Crystallography Open Database"}, "values": {"host_band_gap_eV": 5.3, "stable_charges": null, "transition_levels": [{"charges": "+1/0", "above_valence_band_eV": null, "below_conduction_band_eV": null}, {"charges": "0/-1", "above_valence_band_eV": 1.04, "below_conduction_band_eV": 4.26, "kind": "hole localised at the defect"}], "formation_energy_with_fermi_level_at_valence_band_top_eV": {"+1": null, "0": 1.78, "-1": 2.81}, "formation_energy_with_fermi_level_in_mid_gap_eV": 0.16, "growth_for_these_energies": {"favours_the_defect": "most", "chemical_potentials_from_elements_at_0_K_eV": {"Mg": -4.99, "In": -3.08}, "in_equilibrium_with": ["O₂ gas at 1000 K and 1 bar", "solid Mg₄Ta₂O₉ from the Materials Project", "solid MgTa₂O₆ from the Materials Project"]}, "unpaired_electrons": {"+1": null, "0": 1, "-1": 0}, "capture_of_a_carrier": {"charge_before": 0, "captures": "electron", "zero_phonon_line_eV": 4.26, "relaxation_energy_eV": 1.34, "mean_phonon_energy_meV": 54, "huang_rhys_factor": 25.0, "classical_barrier_to_nonradiative_capture_eV": 1.58, "emission_peak_if_radiative_eV": 2.92, "emission_width_at_300_K_eV": 0.72}}, "ground_state": {"method": "r²SCAN", "program": "our DFT code", "energy_above_hull_meV_per_atom": 0, "magnetic_order": "none"}, "notes_on_the_results": {"notes": ["Aligned by the mean electrostatic potential, HSE06's valence-band top lies 0.74 eV below r²SCAN's, and its conduction-band bottom 0.31 eV above r²SCAN's, whose gap is 4.25 eV with the supercell's settings. These values leave out spin–orbit coupling, which hardly changes the ground state's gap. Unless it is said below, a deep level stays put while those edges move, so its depth changes by that edge's shift.", "The formation energies and levels are from single points in our DFT code with r²SCAN, at the same k-point, on the structures that VASP relaxed: the perfect cell's and the defect's at charges of +1, 0 and −1, and also as the trapped hole distorts it. The elements' energies are our DFT code's too, as the chemical potentials are. The structures, the spins, the orbitals that decide which states count and the relaxation that follows a capture are VASP's. So are r²SCAN's own gap and band edges above, and the energy by which the perfect crystal traps a carrier, which therefore compares only roughly with the energies here.", "The level (+1/0) isn't settled, since if the localised hole comes out too deep, it comes out too near the valence band. At the level (0/−1) the hole is localised on a single O (one with 1 Mg and 2 Ta neighbours). Its energy is taken from the orbital that it empties, in the distorted cell with that orbital filled, since r²SCAN would spread it out, and moves with the valence-band top from r²SCAN to HSE06.", "At a charge of −1, it has 6 O at 2.09 to 2.17 Å, where In had 6 O at 2.13 to 2.23 Å. At a charge of +1, it has 5 O at 1.99 to 2.14 Å, where In had 6 O at 2.13 to 2.23 Å, and lies 0.3 Å off the site. At a charge of 0 the defect has the localised hole. 77% of its orbital is on one O. The O's 2 bonds to Ta, of 1.96 to 2.11 Å, lengthen by between 0.15 and 0.22 Å, and its bond to Mg, of 2.11 Å, lengthens by 0.02 Å.", "At a charge of 0 the defect can capture an electron from the conduction-band bottom, which frees 4.26 eV. The atoms then move, by 3.2 amu^½ Å in mass-weighted distance, and give 1.34 eV to phonons, so the emission peaks at 2.92 eV. Of that relaxation, 0.30 eV is the correction for the cell's size, mostly for the ions' polarisation beyond it. The motion and its forces are only those within the cell. By the forces that set off that motion, the phonons' mean energy is 54 meV, and so the Huang–Rhys factor is 25. That makes the band 0.63 eV wide at half its height in the cold, and 0.72 eV at 300 K. The two states' parabolas cross 1.6 eV up, which is the classical barrier to capture without light. Any error in HSE06's gap passes into these energies. Stiff modes rule the phonons' mean energy, so the Huang–Rhys factor is a lower bound. In our tests in GaN, this method's emission peaks were 0.15 to 0.9 eV too low.", "By this method a hole also traps itself in the perfect crystal, by 0.60 eV, so no more than the rest of its depth binds it to the defect.", "O₂ is taken as no richer than at 1000 K and 1 bar, and all else is at 0 K. With the Fermi level less than 2.49 eV below the conduction-band bottom its energy is below zero, so it would form until it had pushed the Fermi level back.", "With two or more holes, this defect may have a lower structure than the search found, since two O atoms can then bond, and not every pair was tried. So the values that this is likeliest to change aren't given, and the others are for the structures that were found."]}, "run_times": {"this_property": ["Our DFT code, r²SCAN single point, 6 runs: from 6 s (12 atoms, 72 k-points) to 76 s (96 atoms, 1 k-point, spin-polarised) on 4 vCPUs, summing to 4.4 min.", "Our DFT code, HSE06 single point with band energies (12 atoms, 36 k-points, bands at 8 k-points): 49 s on 16 vCPUs (AMD EPYC).", "Our DFT code, r²SCAN single point with band energies, 2 runs (12 atoms, 128 k-points): 11 s (bands at 4 k-points) and 17 s (bands at 18 k-points) on 4 vCPUs.", "Our DFT code, r²SCAN DFPT Γ-point phonons, permittivity and Born charges with their ground state (12 atoms, 72 k-points, further k-points of its own for the field's response): 18 s on 16 vCPUs (AMD EPYC).", "pydefect, finite-size charge corrections, 14 runs: 2 to 4 s each on 4 vCPUs, summing to 34 s.", "Its runs, timed or not, include those on the perfect crystal, and any on an element, but not those behind its hull of competing phases."]}}